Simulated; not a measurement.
{"formula": "Cs2CdSnSe4", "space_group": "I-42m", "property": "Mössbauer parameters", "of": {"nucleus": "119Sn"}, "method": {"name": "r²SCAN+rVV10", "program": "dft", "known_error": "In our tests its isomer shifts missed 27 measured ones by 0.12 mm/s on average, and its splittings were typically a quarter off, and too large for tin(II)."}, "notes": ["The parameters are for atoms at rest. Velocities are for the γ ray of 23.87 keV. The splitting has the sign of eQVzz, for the excited level's tabulated quadrupole moment Q of −132 mb (Stone, IAEA, INDC(NDS)-0833, 2021).", "The isomer shift is against CaSnO₃ or SnO₂, from the density at the nucleus by a straight line that is fitted to the measured shifts of 27 sites. How well it ranks similar crystals hasn't been tested.", "Spin–orbit coupling is left out, which can move the gradients at and beside Sn. In our tests it moved some heavy elements' by next to nothing, and Bi's in Bi₂Se₃ by over half.", "The remaining notes are on the crystal's structure and ground state.", "The gap in r²SCAN+rVV10 is typically 20 to 30% too narrow, by our tests.", "With spin–orbit coupling a gap in r²SCAN+rVV10 is usually too narrow, so it needn't be nearer the real one than the gap without."], "structure": {"cell": {"a": 8.569, "c": 7.143}, "sites": [["Cs", "4c", 0, 0.5, 0], ["Cd", "2a", 0, 0, 0], ["Sn", "2b", 0, 0, 0.5], ["Se", "8i", 0.1596, 0.1596, 0.2657]], "relaxed_in": "r²SCAN+rVV10", "starting_structure": "a calculated one, made by putting other elements into a structure from the Materials Project or the Crystallography Open Database and relaxing it with the learned potential PET-OMat"}, "values": {"sites": {"Sn": {"isomer_shift_mm_per_s": 1.54, "quadrupole_splitting_mm_per_s": 0.33, "Vzz_1e21_V_per_m2": -3.96, "asymmetry": 0, "Vzz_axis": "along c"}}}, "ground_state": {"method": "r²SCAN+rVV10", "program": "dft", "energy_above_hull_meV_per_atom": 0, "magnetic_order": "none"}, "notes_on_the_results": {"notes": ["By Löwdin's projections, Sn's valence shell holds 1.24 s and 2.06 p electrons, of which the p orbital along the axis of Vzz holds 0.71 electrons, and the two across it 0.68 each on average. These counts move charge from anions to cations, so they compare only between sites with like neighbours, and to about 0.03 electron. In our tests an imbalance of under 0.2 electron followed the gradient poorly. In a few test crystals an s electron was worth about +3.6 mm/s of shift, and a p electron −0.4."]}, "run_times": {"this_property": ["r²SCAN+rVV10 single point with electric field gradients (8 atoms, 144 k-points): 27 s on 4 vCPUs (Intel Xeon).", "r²SCAN+rVV10 single point (8 atoms, 144 k-points): 36 s on 4 vCPUs (Intel Xeon).", "Together these used 4.2 vCPU-minutes."]}}